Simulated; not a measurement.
{"material": "amorphous Hf₂Si₂O₅N₂", "defect": "La in place of Hf", "method": "These results are calculated by density functional theory, in the hybrid HSE06 unless a key names another functional. The film is modelled by 6 periodic cells, with no surface, which were chosen from 12 for a low energy, a wide gap and few dangling bonds. First the learned potential PET-MAD-S 1.6 quenched them from the melt at about 70 K/ps, with springs to keep hot anions from pairing. r²SCAN then aged each by keeping whichever of over 100 local disturbances lowered it, and r²SCAN+rVV10 relaxed it to zero stress. Plain r²SCAN then relaxed its atoms once more. Each site is a random Hf atom of a cell. The film only relaxes about the defect, and isn't melted or annealed with it, so an impurity that was there during growth may be bonded otherwise. Our plane-wave PAW DFT code relaxed each charge at fixed volume and spin, first in r²SCAN (500 eV) from distorted starts and from the neighbouring charges' structures, and then in HSE06 (450 eV) from the best of those, at Γ. Spin–orbit coupling and zero-point motion are left out. Charged cells have Kumagai and Oba's correction, and vertical levels that of Gake et al., both in our own code, with the film's dielectric constants from perturbation theory in r²SCAN, at Γ in one to three of its cells.", "known_error": "In our tests, mostly on vacancies, H and main-group guests in oxides and nitrides, a site's thermodynamic level in HSE06 moved by 0.05 eV in VASP at the same structures (root mean square), by 0.2 in a cell four times as large, and by 0.2 with 60% more starts, which moved a mean of six sites by 0.1. Most hardly moved, and a few by 1 eV or more. Those starts moved HSE06's vertical levels by 0.4 eV, and formation energies in both HSE06 and r²SCAN by 0.2, apart from two sites in Si₃N₄. Where we compared them, HSE06's gaps of such cells lay from about 1.5 eV under measured ones (SiO₂ and AlN) to about 1 over (Nb₂O₅), so whether a level near an edge is in a real film's gap isn't settled.", "check_against_measurements": "We found no measured level of an identified defect in an amorphous nitride. In HSE06, eleven vertical levels in amorphous oxides were 0.9 eV from measured absorption, photoemission and detrapping energies (root mean square), which misses our bar of 0.6, though an absorption also has the attraction that these leave out. The error in a change was 1.2 eV, against 2.1 for predicting none. HSE06's thermodynamic levels in two silicate glasses failed against redox potentials in melts: under 80% of pairs were in order, and changes were worse than predicting none. A melt compensates each charge and these cells don't, and the errors follow the defect's charge, by about 1 eV for each unit.", "definitions": "A level is the Fermi level at which two relaxed charges are equal in energy, whatever barrier lies between them. A vertical level keeps the atoms of its first charge, and has no attraction between electron and hole. Each method's edges are its own highest filled and lowest empty levels of the same cell with nothing added. They can be tail states, and they and the film's own traps can lie on the miscoordinated atoms that a fast quench leaves. U is the level at which a charge gains an electron less that at which it loses one. It is given only at sites where every carrier is on or beside the defect, and the spin on the La changes in both steps with no bond between anions made or broken, so its mean needn't be the difference of the mean levels. A carrier counts as spread if under about half of it lies in a sphere of 15 atoms' volume. So small a cell can't hold a shallow, hydrogen-like state. A state with no unpaired electron is spin-restricted. Each method has its own state of each charge, which is the lowest that it found, except that one with a spread carrier has to be 0.7 eV lower to count, and one with a carrier trapped elsewhere 0.5 eV. Charges that weren't tried can be lower, as the film itself can trap further carriers. A bond is any contact within 0.45 Å of the covalent radii's sum that no third atom bridges at over 80°. Formation energies have the Fermi level at the method's own valence edge, and exchange atoms with double hcp La and hcp Hf. They leave out what the glass itself gained, where undoing the defect shows a gain. If the La held all the change, its formal valence would be the charge plus 4. An atom's spin or share is that in its Voronoi cell.", "charges_tried": ["0", "−1"], "site": "3 of 6", "place_angstrom": [0.6, 6.17, 7.95], "bonds_of_the_Hf_that_was_there_in_r2scan": "O at 1.98, N at 2.04, O at 2.04, N at 2.13, N at 2.28 Å", "the_host_cells_atoms_by_number_of_bonds_in_r2scan": {"Hf": {"5": 3, "6": 10, "7": 6, "8": 1}, "N": {"3": 8, "4": 12}, "O": {"2": 19, "3": 29, "4": 2}, "Si": {"4": 20}}, "structure_before_relaxing_made_from_the_r2scan_host": {"lattice_angstrom": [[11.173, -0.176, -0.069], [-0.179, 10.905, -0.076], [-0.07, -0.076, 11.481]], "positions_angstrom": {"Hf1": [9.82, 8.28, 0.69], "Hf2": [6.39, 10.63, 3.7], "Hf3": [3.21, 0.43, 2.74], "Hf4": [1.34, 8.07, 3.59], "Hf5": [1.79, 8.19, 10.33], "Hf6": [5.56, 7.29, 6.98], "Hf7": [5.02, 3.92, 2.46], "Hf8": [10.5, 5.46, 2.31], "Hf9": [8.42, 5.91, 7.16], "Hf10": [3.77, 10.14, 5.66], "Hf11": [1.84, 3.45, 2.27], "Hf12": [9.34, 8.34, 8.86], "Hf13": [0.58, 10.73, 4.97], "Hf14": [7.4, 6.37, 3.82], "Hf15": [4.96, 10.08, 8.61], "Hf16": [9.96, 3.58, 8.81], "Hf17": [3.8, 6.68, 1.12], "Hf18": [6.39, 7.44, 10.22], "Hf19": [0.14, 4.32, 5.33], "N20": [3.0, 10.17, 9.88], "N21": [1.26, 10.11, 2.89], "N22": [10.41, 0.23, 6.31], "N23": [4.33, 10.01, 3.67], "N24": [6.77, 5.69, 5.77], "N25": [5.77, 7.52, 0.62], "N26": [3.21, 7.57, 2.92], "N27": [-0.15, 3.75, 3.24], "N28": [8.05, 8.77, 10.76], "N29": [10.16, 4.67, 6.95], "N30": [0.41, 4.94, 9.56], "N31": [5.6, 9.84, 10.6], "N32": [5.9, 3.23, 7.0], "N33": [0.13, 6.4, 4.53], "N34": [2.65, 0.86, 4.87], "N35": [6.21, 8.26, 3.45], "N36": [6.58, 3.26, 1.05], "N37": [10.32, 7.41, 7.2], "N38": [2.17, 6.42, 11.23], "N39": [5.38, 3.5, 9.83], "O40": [4.33, 7.89, 5.35], "O41": [5.39, 3.59, 4.41], "O42": [4.85, 5.0, 0.46], "O43": [5.8, 5.7, 2.91], "O44": [6.05, 0.85, 8.27], "O45": [3.55, 0.02, 7.58], "O46": [10.53, 1.79, 8.65], "O47": [4.35, 5.33, 6.32], "O48": [3.27, 4.53, 8.61], "O49": [7.12, 5.39, 10.91], "O50": [9.33, 2.32, 4.76], "O51": [8.28, 7.71, 2.04], "O52": [7.72, 0.86, 0.13], "O53": [3.26, 2.95, 6.56], "O54": [5.73, 0.74, 5.55], "O55": [3.17, 4.92, 2.18], "O56": [9.19, 3.77, 10.67], "O57": [1.89, 7.54, 8.53], "O58": [3.61, 2.39, 2.49], "O59": [2.57, 3.73, 10.94], "O60": [8.31, -0.14, 4.65], "O61": [9.6, 10.22, 8.66], "O62": [3.36, 8.66, 0.29], "O63": [2.17, 3.65, 4.31], "O64": [8.97, 2.17, 2.0], "O65": [6.62, 1.28, 2.65], "O66": [8.96, 6.23, 9.4], "O67": [0.69, 4.64, 0.92], "O68": [8.75, 5.17, 3.04], "O69": [10.76, 0.79, 3.36], "O70": [9.62, 6.13, 0.47], "O71": [10.89, 8.16, 10.39], "O72": [1.35, 1.44, 1.63], "O73": [0.79, 2.49, 5.97], "O74": [1.96, 9.22, 5.37], "O75": [1.73, 5.15, 6.59], "O76": [4.94, 7.91, 8.85], "O77": [6.12, 5.7, 8.39], "O78": [7.99, 1.48, 6.75], "O79": [5.44, 9.36, 6.83], "O80": [8.77, 7.02, 5.28], "O81": [7.54, 7.78, 7.85], "O82": [10.33, 10.18, 1.06], "O83": [6.92, 9.84, 1.54], "O84": [10.72, 8.76, 4.64], "O85": [3.07, 1.92, 9.27], "O86": [7.95, 4.03, 8.35], "O87": [1.12, 0.15, 8.35], "O88": [0.06, 7.61, 2.02], "O89": [4.17, 0.23, 1.01], "Si90": [2.61, 0.43, 8.86], "Si91": [5.66, 4.38, 5.75], "Si92": [6.31, 4.06, 8.46], "Si93": [2.3, 2.42, 5.38], "Si94": [6.02, 4.16, 11.29], "Si95": [10.72, 0.36, 7.96], "Si96": [0.38, 0.22, 2.14], "Si97": [9.03, 0.92, 5.64], "Si98": [1.39, 4.95, 10.96], "Si99": [10.34, 7.39, 5.42], "Si100": [8.78, 5.3, 10.76], "Si101": [3.14, 4.48, 7.02], "Si102": [9.96, 2.28, 3.25], "Si103": [7.15, 10.2, -0.09], "Si104": [4.07, 10.05, -0.21], "Si105": [6.72, 8.21, 1.81], "Si106": [4.5, 8.25, 3.76], "Si107": [7.47, 1.9, 1.4], "Si108": [3.61, 3.38, 9.73], "Si109": [6.37, 1.56, 6.84], "La110": [0.6, 6.17, 7.95]}}, "gap_in_hse06_ev": 4.3, "gap_in_r2scan_ev": 3.34, "levels": [{"charges": "0/−1", "above_valence_edge_in_hse06_ev": 1.05, "below_conduction_edge_in_hse06_ev": 3.25, "above_valence_edge_in_r2scan_ev": 0.48, "notes_on_hse06": ["Here the spin changes on the atoms beside the La, and hardly on the La itself."]}], "vertical_levels": [{"from_charge": "0", "to_charge": "−1", "above_valence_edge_in_hse06_ev": 2.27, "below_conduction_edge_in_hse06_ev": 2.03}, {"from_charge": "−1", "to_charge": "0", "above_valence_edge_in_hse06_ev": 0.0, "below_conduction_edge_in_hse06_ev": 4.3}], "states_in_hse06": [{"charge": "0", "unpaired_electrons": 1, "carriers": "on or beside the defect", "lowest_of_the_charges_tried_at_fermi_levels": "below 1.05 eV", "formation_energy_in_r2scan_ev": 2.61, "bonds_of_the_added_La": "O at 2.20, O at 2.30, N at 2.40, N at 2.45, N at 2.69, O at 3.03, O at 3.04 Å", "atoms_with_most_spin": [{"atom": "N30", "spin": 0.83, "from_the_added_atom_angstrom": 2.5, "bonds": "Si at 1.74, Hf at 2.16, La at 2.45 Å"}], "other_minima": [{"uncorrected_energy_over_this_in_hse06_ev": 0.29, "unpaired_electrons": 1, "carriers": "some trapped elsewhere in the film"}], "unpaired_electrons_tried_in_either_method": [1], "starts": {"HSE06": 3, "r²SCAN": 8}, "largest_force_ev_per_angstrom": 0.021, "relaxed_positions_of_atoms_that_moved_over_0.15_angstrom": {"Hf5": [1.8, 8.41, 10.45], "Hf16": [9.83, 3.55, 8.73], "N20": [3.04, 10.33, 10.01], "N30": [0.38, 4.59, 9.77], "N37": [10.21, 7.52, 7.12], "O46": [10.41, 1.78, 8.56], "O57": [2.05, 8.1, 8.63], "O66": [9.23, 6.15, 9.35], "O77": [5.84, 5.7, 8.42], "O81": [7.49, 7.66, 8.01], "O86": [7.86, 4.18, 8.36], "O89": [4.33, 0.24, 1.12], "La110": [0.8, 6.37, 8.12]}}, {"charge": "−1", "unpaired_electrons": 0, "lowest_of_the_charges_tried_at_fermi_levels": "above 1.05 eV", "formation_energy_in_r2scan_ev": 3.09, "correction_included_in_hse06_ev": 0.14, "bonds_of_the_added_La": "O at 2.23, O at 2.31, N at 2.31, N at 2.45, N at 2.70, O at 3.00 Å", "unpaired_electrons_tried_in_either_method": [0], "starts": {"HSE06": 1, "r²SCAN": 6}, "largest_force_ev_per_angstrom": 0.039, "relaxed_positions_of_atoms_that_moved_over_0.15_angstrom": {"Hf5": [1.79, 8.41, 10.46], "N20": [3.04, 10.36, 10.02], "N30": [0.38, 4.7, 9.69], "N37": [10.23, 7.51, 7.14], "O57": [2.08, 8.14, 8.64], "O75": [1.81, 5.05, 6.45], "O77": [5.92, 5.71, 8.42], "O89": [4.34, 0.24, 1.13], "La110": [0.88, 6.34, 8.13]}}]}